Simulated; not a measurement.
{"formula": "AgCu3O2", "space_group": "R-3m", "property": "surface energy and band edges", "of": {"face": "(0 0 0 1)", "termination": "O, with AgCu3 at 0.80 Å beneath it as cut"}, "method": {"name": "r²SCAN on a slab, with HSE06 for the band edges that are marked so", "program": "dft", "known_error": "In our tests on ten faces, ionisation energies were on average 0.4 eV off in HSE06 and 0.8 in r²SCAN, and up to 1.1 and 1.7 too low (MgO), and seven faces' affinities 0.3 and 0.4 eV off on average, and up to 0.9 and 1.2; the surface energy is untested."}, "notes": ["The cut breaks 7.2 Ag–O (2.24 Å) bonds per nm², for the two new faces together.", "The slab is bare and stoichiometric. A learned potential (PET-OMat) chose its cut and starting positions, from which r²SCAN relaxed it, with its middle held. A reconstruction may have been missed.", "The remaining notes are on the crystal's structure and ground state.", "r²SCAN binds monovalent Cu in oxides too weakly against divalent Cu and the metal, by about 0.1 eV for each Cu atom in our test against measurement. So it makes Cu₂O unstable against CuO and Cu, though the real one is stable.", "r²SCAN puts Cu's and Ag's filled d levels too high, so such a compound's gap is typically 0.8 to 1.5 eV too narrow, and can close."], "caution": "The crystal's structure or ground state is in some doubt; see the notes after the results.", "values": {"surface_energy_J_per_m2": 0.36, "ionisation_energy_eV": 5.13, "electron_affinity_eV": 4.21, "ionisation_energy_hse06_eV": 5.68, "electron_affinity_hse06_eV": 3.73, "gap_at_face_eV": 0.92, "tensile_surface_stress_averaged_over_directions_N_per_m": 1.3, "outer_atoms_move_out_from_slab_middle_A": {"O": 0.05}}, "structure": {"cell": {"a": 5.671, "c": 9.123}, "sites": [["Ag", "3a", 0, 0, 0], ["Cu", "9e", 0.5, 0, 0], ["O", "6c", 0, 0, 0.2457]], "relaxed_in": "r²SCAN", "starting_structure": "a calculated one from the Open Quantum Materials Database", "slab": {"atoms": 42, "thickness_A": 21.3, "surface_cell": {"a": 5.67, "b": 5.67, "gamma": 120.0}}}, "ground_state": {"method": "r²SCAN", "program": "dft", "energy_above_hull_meV_per_atom": 77, "magnetic_order": "none"}, "notes_on_the_results": {"notes": ["The remaining notes are on the crystal's structure and ground state.", "The crystal's relaxation moved far from the starting structure."]}, "run_times": {"this_property": ["The learned potential PET-OMat, first guess at the structure, which DFT may not use (6 atoms): 7 s on 4 vCPUs (Intel Xeon).", "The learned potential PET-OMat, screening and relaxations of candidate slabs, 3 runs (at most 128 atoms): from 51 s (1 face) to 8.0 min (12 faces) on 16 vCPUs (AMD EPYC), summing to 15 min.", "r²SCAN relaxation in a fixed cell, 6 runs (cell with vacuum): from 7 s (30 atoms, 16 k-points, 6 steps) to 6.6 min (120 atoms, 6 k-points, 5 steps) on 16 vCPUs, summing to 12 min.", "r²SCAN single point, 7 runs: from 12 s (6 atoms, 300 k-points) to 46 s (30 atoms, 25 k-points, cell with vacuum) on 4 vCPUs (Intel Xeon), summing to 3.4 min.", "r²SCAN single point, 9 runs: from 17 s (30 atoms, 25 k-points, cell with vacuum) to 13 min (120 atoms, 40 k-points, cell with vacuum) on 16 vCPUs, summing to 32 min.", "r²SCAN single point with band energies, 3 runs (cell with vacuum): from 11 s (42 atoms, 25 k-points, bands at 12 k-points) to 11 min (120 atoms, 12 k-points, bands at 14 k-points) on 16 vCPUs, summing to 12 min.", "r²SCAN single point with band energies, 2 runs (6 atoms, bands at 1 k-point): 5 s (200 k-points) and 6 s (175 k-points) on 4 vCPUs (Intel Xeon).", "HSE06 single point with band energies (6 atoms, 175 k-points, bands at 4 k-points): 24 s on 16 vCPUs (Intel Xeon).", "HSE06 single point, 2 runs (30 atoms, 9 k-points, cell with vacuum): 56 s to 1.8 min each on 16 vCPUs (Intel Xeon).", "Together these used 20 vCPU-hours.", "These runs were for 4 cuts of its faces together."]}}